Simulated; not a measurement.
{"formula": "HfIrCuSn", "space_group": "F-43m", "property": "orbital make-up of the electronic states", "method": {"name": "r²SCAN, with Löwdin's projections of the states", "program": "our DFT code", "known_error": "In our tests on 61 crystals, our DFT code and VASP agreed within 0.05 eV on a centre and 1 point on a share nine times in ten, but another choice of orbitals often changes a share by 10 to 60% of itself, and typically moves a centre by 0.1 eV, or by 0.3 for an early metal's d and 0.7 for a metal's p."}, "notes": ["Our DFT code projects the states on free atoms' orbitals, made orthogonal by Löwdin's method, and our own script averages over energy, so counts and shares are approximate.", "A shell's centre is the mean energy of the middle 80% of its filled states, over all its element's atoms, and its marks are the means around their 10% and 90% points. Its count includes its share of the bonds, so a formally empty shell has one too.", "Energies are from the valence-band top, and states are counted down to −12 eV, or −17 for Hf 5d, Sn 5s and Sn 5p. A shell may have gaps between its marks, so its centre is a mean and needn't be a level. Weight in a distant band can pull a mark far out, and the centre too.", "The shares of the highest filled and the lowest empty state are means over any states that are degenerate with them. Those within 0.3 eV can differ, since a flatter band nearby can outweigh that state.", "The rest of the states lies in shells that aren't named, such as most elements' outer s, or in no orbital, as between the atoms. Most metals' empty p shells aren't projected on, so their neighbours' counts and shares take in part of that weight.", "These states are calculated without spin–orbit coupling, which would split Hf 5d, Ir 5d and Sn 5p.", "The remaining notes are on the crystal's structure and ground state.", "In an intermetallic compound, boride, carbide or silicide of a transition metal, the gap in r²SCAN can be too wide as well as too narrow."], "structure": {"cell": {"a": 6.436}, "sites": [["Hf", "4a", 0, 0, 0], ["Ir", "4c", 0.25, 0.25, 0.25], ["Cu", "4d", 0.75, 0.75, 0.75], ["Sn", "4b", 0.5, 0.5, 0.5]], "relaxed_in": "r²SCAN", "starting_structure": "a calculated one from the Open Quantum Materials Database"}, "values": {"filled_shells": {"Hf 5d": {"electrons_per_atom": 3.2, "centre_eV": -3.05, "lower_mark_eV": -6.7, "upper_mark_eV": -0.5}, "Ir 5d": {"electrons_per_atom": 8.1, "centre_eV": -3.19, "lower_mark_eV": -5.2, "upper_mark_eV": -1.4}, "Cu 3d": {"electrons_per_atom": 9.8, "centre_eV": -3.45, "lower_mark_eV": -4.4, "upper_mark_eV": -2.2}, "Sn 5s": {"electrons_per_atom": 1.3, "centre_eV": -8.99, "lower_mark_eV": -10.4, "upper_mark_eV": -3.9}, "Sn 5p": {"electrons_per_atom": 3.1, "centre_eV": -4.28, "lower_mark_eV": -6.7, "upper_mark_eV": -0.9}}, "shares_within_0.3_eV_of_the_valence_band_top_percent": {"Hf 5d": 45, "Sn 5p": 17, "Ir 5d": 17, "Cu 3d": 13, "Sn 5s": 1, "the rest": 6}, "shares_within_0.3_eV_of_the_conduction_band_bottom_percent": {"Ir 5d": 50, "Hf 5d": 22, "Sn 5p": 8, "Sn 5s": 2, "the rest": 18}, "shares_of_the_highest_filled_state_percent": {"Hf 5d": 62, "Cu 3d": 16, "Sn 5p": 14, "Ir 5d": 3, "the rest": 5}, "shares_of_the_lowest_empty_state_percent": {"Ir 5d": 62, "Hf 5d": 18, "Sn 5p": 3, "the rest": 17}}, "ground_state": {"method": "r²SCAN", "program": "our DFT code", "energy_above_hull_meV_per_atom": 103, "magnetic_order": "none"}, "run_times": {"this_property": ["Our DFT code, r²SCAN single point with density of states (4 atoms, 8×8×8 k-mesh, 15×15×15 k-mesh for the density of states): 16 s on 4 vCPUs (AMD EPYC)."]}}